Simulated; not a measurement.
{"material": "amorphous SiO₂/largely crystalline HfO₂ with an oxide layer of 75% Ba and 25% Pb", "family": "dipole layers between amorphous silica and largely crystalline hafnia", "design": {"dopant": "Pb", "codopant": "Ba", "share": 75}, "added_cations_1e14_per_cm2": {"Ba": 5.44, "Pb": 1.81}, "method": "Learned potentials made this structure. NEP89 quenched the two films, and PET-MAD relaxed them, and then, with every mass set to 25 u, melted the middle of the stack at 5000 K, held it at 3200 K for 4.5 ps, cooled it to 1400 K in 9 ps and then to 100 K, and relaxed it. r²SCAN at 500 eV (PAW, Γ point, dipole correction) then relaxed it for up to 12 steps, towards 0.12 eV/Å. Atoms tagged 0 stayed where the potentials put them, and those tagged 2 moved as one body. The undoped stacks' and crystalline oxides' values were calculated beforehand in the DFT code, with the same PAW files. A threshold shift is the vacuum step of a blank, which is the same stack with a layer of HfO₂, less this stack's.", "check_against_measurements": "This method missed its check: for six elements, differences between mean shifts were 0.32 V off, where 0.25 was allowed and predicting no change gives 0.44. That supports a large change's direction, and not its size. The other quantities are unchecked. No measured shift was compared for Ba. No measured shift was compared for Pb.", "limits": "There is no silicon channel, gate metal or fixed charge, and the layer was put at the interface by hand. The potentials have no explicit long-range electrostatics. PET-MAD's energies favour large dipoles more than r²SCAN's do, so it probably exaggerates differences between layers. The slab's free faces can set its gap. The melt's height is fixed by an assumed volume for each oxide, which the added thickness mostly repeats.", "note": "This is one small glass. Its step scatters from glass to glass by 0.6 to 1.2 V, depending on the layer, so only the mean of many is a prediction. A state's shares are as the DFT code divides it among the atoms, and another division would give other shares.", "zero_of_the_shifts": "The blank only adds HfO₂ to HfO₂, which should shift nothing, yet its vacuum step lies 0.26 ± 0.05 V from that of the stack with no layer, for an unknown cause. So the zero of these shifts is unsure by about that much, and those from the blank were mostly more negative than the measured ones.", "threshold_shift_of_all_cells_V": {"mean": -1.368, "standard_error": 0.085, "cells": 128, "mean_from_the_stack_with_no_layer": -1.103}, "r2SCAN": {"vacuum_step_hafnia_less_silica_eV": 0.156, "slab_gap_eV": 3.222, "highest_filled_state_shares": {"Si": 0.0, "O": 0.83, "Hf": 0.0, "Ba": 0.17, "Pb": 0.0}, "lowest_empty_state_shares": {"Si": 0.18, "O": 0.64, "Hf": 0.01, "Ba": 0.14, "Pb": 0.04}, "threshold_shift_V": -1.756, "largest_force_left_eV_per_angstrom": 0.635, "dopants": {"Ba": {"effective_coordination_number": 4.23, "oxygen_bond_angstrom": 2.641, "share_of_its_oxygens_on_Si": 0.52, "share_of_its_oxygens_on_Hf": 0.43}, "Pb": {"effective_coordination_number": 4.16, "oxygen_bond_angstrom": 2.37, "share_of_its_oxygens_on_Si": 0.7, "share_of_its_oxygens_on_Hf": 0.3}}, "Si_O_Si_bridges": 44, "oxygens_on_one_Si": 8, "O_O_bonds": 0}, "structure_from_the_learned_potentials": {"cell_angstrom": [10.5, 10.5, 30.0], "elements": "Si Si Si Si O Si O O O O O O O O Si O Si O O O O Si Si O Si O Si Si O Si O Si O O Si O O Si Si O Si O O O Si O Si O O O O O O O O Si O O O Si O O O O O O Si O O O Si O O O O Hf Hf Hf O O Hf O Hf O Hf O O Hf O O Hf Hf O O Hf Hf O O Hf Hf O O O O Hf O O Hf O Hf O O Hf O O O O O O O Hf O O O O Hf Hf O O O O O Hf Hf O O O O O O O O Hf Hf O O Ba Ba O Ba Pb Ba O O O O Ba O Ba Pb", "tags": "1011010101001010100110011001000000101001000111001101111100101101010111101222222221111221111221211111112211122121212122121112112122111222121222221111111111111111", "positions_angstrom": [[5.651, 1.395, 10.994], [0.029, 0.477, 6.411], [3.166, 1.077, 12.715], [1.36, 1.168, 10.096], [0.359, 4.674, 5.772], [9.56, 2.699, 11.258], [9.82, 3.483, 7.794], [9.403, 1.168, 11.844], [0.684, 6.24, 7.982], [6.959, 0.879, 11.725], [0.181, 1.954, 5.76], [3.672, 9.9, 8.063], [10.341, 7.398, 10.198], [10.15, 7.222, 5.783], [4.719, 3.874, 9.683], [7.643, 7.976, 5.861], [10.365, 6.026, 9.401], [6.54, 6.491, 7.659], [8.519, 3.264, 5.491], [5.373, 0.307, 9.8], [4.02, 6.206, 14.154], [5.299, 6.483, 8.671], [2.772, 0.63, 7.462], [1.4, 6.322, 14.673], [8.334, 10.483, 11.585], [7.267, 3.893, 7.713], [9.726, 9.904, 8.932], [2.508, 6.416, 13.551], [4.418, 3.445, 8.162], [9.18, 8.419, 6.288], [9.658, 9.838, 5.612], [4.358, 3.107, 6.592], [4.987, 6.878, 5.58], [2.139, 1.494, 8.69], [2.301, 5.154, 10.84], [1.559, 10.446, 6.62], [5.174, 7.968, 12.611], [0.732, 6.16, 6.352], [6.57, 6.749, 6.071], [5.341, 8.066, 9.184], [3.713, 6.039, 6.243], [9.44, 8.628, 7.907], [3.912, 6.239, 7.847], [5.781, 2.839, 10.287], [4.563, 9.487, 9.411], [2.959, 6.496, 10.314], [8.556, 4.02, 8.668], [9.779, 0.637, 7.856], [4.591, 1.694, 12.17], [9.434, 3.696, 12.482], [2.232, 6.563, 5.85], [0.461, 2.441, 10.434], [5.502, 5.333, 9.767], [8.344, 9.218, 12.505], [8.519, 3.176, 10.042], [5.526, 6.841, 13.857], [7.074, 5.351, 5.42], [8.817, 5.601, 8.991], [2.477, 1.882, 13.852], [9.993, 3.36, 6.183], [0.791, 4.958, 10.202], [2.307, 0.858, 11.337], [3.708, 4.437, 5.895], [0.59, 10.203, 9.8], [3.584, 1.677, 6.503], [2.203, 5.192, 12.467], [7.146, 3.866, 6.089], [3.302, 3.912, 10.457], [3.642, 9.141, 10.716], [8.492, 9.989, 9.977], [3.772, 8.724, 12.314], [5.812, 2.971, 5.858], [0.58, 2.842, 20.422], [0.661, 6.632, 24.527], [7.664, 6.631, 24.52], [4.164, 0.012, 23.049], [5.913, 2.677, 24.15], [7.664, 0.014, 23.051], [5.913, 4.148, 22.757], [9.416, 6.676, 22.564], [9.413, 2.677, 24.156], [4.406, 7.806, 20.222], [3.957, 9.483, 19.169], [7.49, 2.71, 20.446], [0.624, 9.667, 19.052], [5.915, 6.675, 22.564], [9.414, 4.148, 22.766], [4.12, 4.003, 19.222], [2.508, 5.455, 18.809], [4.142, 5.347, 20.908], [7.822, 9.508, 19.108], [7.664, 5.262, 23.047], [7.66, 3.825, 24.577], [2.05, 8.284, 19.494], [0.664, 5.264, 23.052], [7.383, 3.879, 18.471], [4.179, 2.71, 20.717], [9.673, 8.464, 19.83], [0.582, 4.023, 18.574], [2.314, 1.665, 20.436], [2.374, 0.307, 18.931], [0.546, 3.525, 16.766], [2.41, 1.428, 22.567], [2.412, 9.4, 22.766], [9.316, 1.772, 20.409], [0.661, 0.307, 20.922], [5.879, 10.367, 19.011], [0.662, 0.015, 23.052], [5.915, 1.425, 22.567], [5.945, 6.513, 20.436], [2.41, 6.679, 22.569], [5.675, 2.71, 18.588], [4.164, 5.263, 23.048], [2.482, 2.948, 18.789], [4.165, 6.629, 24.522], [6.155, 7.584, 15.113], [9.412, 9.399, 22.761], [4.164, 3.822, 24.575], [4.107, 0.218, 20.927], [5.914, 9.397, 22.76], [5.878, 1.47, 20.393], [7.668, 0.215, 20.906], [7.702, 5.466, 20.945], [0.663, 1.382, 24.527], [7.514, 1.302, 15.271], [9.32, 6.579, 20.338], [2.413, 2.676, 24.152], [9.41, 0.398, 18.886], [7.662, 9.073, 24.577], [0.66, 9.074, 24.578], [7.883, 9.259, 17.195], [0.671, 5.811, 20.886], [2.519, 6.616, 20.424], [2.412, 7.927, 24.154], [4.164, 9.072, 24.576], [0.664, 3.825, 24.58], [9.608, 5.619, 18.634], [7.664, 1.382, 24.526], [5.831, 5.274, 18.875], [4.163, 1.38, 24.521], [2.414, 4.149, 22.763], [9.413, 1.428, 22.57], [5.914, 7.925, 24.15], [9.412, 7.926, 24.15], [7.514, 4.36, 16.63], [9.235, 2.994, 18.686], [8.355, 6.861, 16.35], [5.801, 10.048, 15.739], [7.342, 7.629, 19.603], [9.576, 0.879, 16.286], [2.196, 7.547, 16.807], [7.818, 7.101, 11.426], [3.676, 10.074, 13.194], [2.502, 7.828, 12.728], [0.564, 9.114, 17.161], [3.925, 8.968, 17.3], [6.994, 3.308, 14.114], [6.556, 5.799, 13.22], [0.856, 3.711, 14.313], [1.894, 8.043, 9.221]]}, "structure_after_r2SCAN": {"cell_angstrom": [10.5, 10.5, 30.0], "elements": "Si Si Si Si O Si O O O O O O O O Si O Si O O O O Si Si O Si O Si Si O Si O Si O O Si O O Si Si O Si O O O Si O Si O O O O O O O O Si O O O Si O O O O O O Si O O O Si O O O O Hf Hf Hf O O Hf O Hf O Hf O O Hf O O Hf Hf O O Hf Hf O O Hf Hf O O O O Hf O O Hf O Hf O O Hf O O O O O O O Hf O O O O Hf Hf O O O O O Hf Hf O O O O O O O O Hf Hf O O Ba Ba O Ba Pb Ba O O O O Ba O Ba Pb", "tags": "1011010101001010100110011001000000101001000111001101111100101101010111101222222221111221111221211111112211122121212122121112112122111222121222221111111111111111", "positions_angstrom": [[5.671, 1.335, 10.98], [0.029, 0.477, 6.411], [3.128, 1.084, 12.729], [1.319, 1.167, 10.074], [0.359, 4.674, 5.772], [9.518, 2.74, 11.232], [9.82, 3.483, 7.794], [9.342, 1.253, 11.927], [0.684, 6.24, 7.982], [6.951, 0.786, 11.715], [0.181, 1.954, 5.76], [3.672, 9.9, 8.063], [10.393, 7.372, 10.203], [10.15, 7.222, 5.783], [4.713, 3.858, 9.688], [7.643, 7.976, 5.861], [10.353, 6.015, 9.381], [6.54, 6.491, 7.659], [8.519, 3.264, 5.491], [5.357, 0.258, 9.797], [3.859, 5.953, 13.917], [5.299, 6.483, 8.671], [2.772, 0.63, 7.462], [1.239, 6.106, 14.626], [8.368, 10.479, 11.61], [7.267, 3.893, 7.713], [9.726, 9.904, 8.932], [2.314, 6.263, 13.478], [4.418, 3.445, 8.162], [9.18, 8.419, 6.288], [9.658, 9.838, 5.612], [4.358, 3.107, 6.592], [4.987, 6.878, 5.58], [2.139, 1.494, 8.69], [2.231, 5.091, 10.795], [1.559, 10.446, 6.62], [4.946, 7.891, 12.484], [0.732, 6.16, 6.352], [6.57, 6.749, 6.071], [5.265, 8.049, 9.192], [3.713, 6.039, 6.243], [9.44, 8.628, 7.907], [3.912, 6.239, 7.847], [5.753, 2.8, 10.304], [4.513, 9.46, 9.429], [2.892, 6.462, 10.34], [8.556, 4.02, 8.668], [9.779, 0.637, 7.856], [4.575, 1.559, 12.131], [9.529, 3.855, 12.345], [2.232, 6.563, 5.85], [0.329, 2.382, 10.309], [5.483, 5.313, 9.755], [8.447, 9.235, 12.547], [8.446, 3.175, 10.032], [5.227, 6.903, 13.812], [7.074, 5.351, 5.42], [8.817, 5.601, 8.991], [2.723, 2.021, 13.944], [9.993, 3.36, 6.183], [0.758, 4.883, 10.096], [2.171, 0.978, 11.413], [3.708, 4.437, 5.895], [0.621, 10.171, 9.769], [3.584, 1.677, 6.503], [1.959, 5.075, 12.396], [7.146, 3.866, 6.089], [3.294, 3.886, 10.461], [3.494, 9.178, 10.693], [8.54, 10.044, 10.0], [3.548, 8.668, 12.276], [5.812, 2.971, 5.858], [-0.862, 2.525, 20.361], [-0.816, 6.301, 24.486], [6.188, 6.3, 24.479], [2.687, -0.318, 23.008], [4.436, 2.346, 24.109], [6.187, -0.316, 23.01], [4.437, 3.817, 22.716], [7.939, 6.345, 22.523], [7.936, 2.346, 24.115], [2.922, 7.46, 20.197], [2.478, 9.125, 19.153], [6.027, 2.374, 20.39], [-0.85, 9.329, 19.017], [4.438, 6.344, 22.523], [7.938, 3.817, 22.725], [2.64, 3.66, 19.196], [1.026, 5.105, 18.779], [2.662, 5.01, 20.872], [6.373, 9.199, 19.136], [6.187, 4.932, 23.006], [6.183, 3.494, 24.536], [0.565, 7.936, 19.461], [-0.813, 4.934, 23.011], [5.899, 3.578, 18.479], [2.703, 2.368, 20.681], [8.189, 8.139, 19.808], [-0.839, 3.712, 18.486], [0.846, 1.317, 20.391], [0.91, -0.046, 18.877], [-0.784, 3.359, 16.615], [0.934, 1.097, 22.526], [0.936, 9.07, 22.725], [7.879, 1.483, 20.378], [-0.794, -0.017, 20.884], [4.382, 10.021, 18.973], [-0.815, -0.316, 23.012], [4.439, 1.094, 22.526], [4.476, 6.183, 20.391], [0.933, 6.348, 22.528], [4.205, 2.375, 18.541], [2.687, 4.932, 23.007], [1.028, 2.583, 18.707], [2.688, 6.299, 24.481], [5.366, 7.778, 15.103], [7.936, 9.068, 22.72], [2.688, 3.492, 24.534], [2.623, -0.127, 20.879], [4.438, 9.066, 22.719], [4.405, 1.136, 20.351], [6.173, -0.104, 20.875], [6.24, 5.12, 20.866], [-0.814, 1.051, 24.486], [6.056, 1.348, 15.507], [7.872, 6.249, 20.32], [0.937, 2.346, 24.112], [7.982, 0.108, 18.901], [6.185, 8.742, 24.536], [-0.816, 8.744, 24.537], [6.513, 9.14, 17.242], [-0.794, 5.476, 20.881], [1.041, 6.274, 20.402], [0.936, 7.596, 24.113], [2.687, 8.741, 24.535], [-0.813, 3.494, 24.539], [8.307, 5.353, 18.625], [6.187, 1.051, 24.485], [4.31, 4.93, 18.867], [2.686, 1.05, 24.48], [0.937, 3.818, 22.722], [7.936, 1.097, 22.529], [4.437, 7.594, 24.109], [7.936, 7.595, 24.109], [6.054, 4.325, 16.739], [7.796, 2.709, 18.596], [7.219, 6.751, 16.531], [4.439, 10.0, 15.961], [5.866, 7.282, 19.508], [8.16, 0.742, 16.323], [0.775, 7.222, 16.806], [8.513, 6.722, 12.165], [3.41, 10.015, 13.173], [2.312, 7.735, 12.74], [-0.939, 8.791, 17.132], [2.452, 8.566, 17.268], [5.284, 3.348, 14.519], [6.48, 5.95, 13.564], [0.549, 3.493, 14.421], [1.912, 7.994, 9.151]]}, "run_times": ["melt and quench of 2 cells with the learned potential PET-MAD, 64 runs (160 atoms): 2,989 to 5,808 s each on 4 vCPUs (AMD EPYC, Intel Xeon).", "r²SCAN relaxation, 128 runs (160 atoms): 133 to 1,210 s each on 16 vCPUs (AMD EPYC, Intel Xeon).", "HSE06 single point, 4 runs (160 atoms): 426 to 1,100 s each on 16 vCPUs (AMD EPYC, Intel Xeon)."]}